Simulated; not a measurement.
{"formula": "WS2", "space_group": "P6_3/mmc", "property": "point defect", "of": {"defect": "interstitial Ni"}, "method": {"name": "r²SCAN+rVV10 supercell at one k-point, searched from several starting structures in PBEsol, corrected for its size, and set against HSE06's band edges, with the energies of the states that are stable or nearly so from a larger supercell of 114 atoms", "program": "VASP 6.6.1, with our DFT code for the band edges and the permittivity, and pydefect 0.10.1 for the correction", "known_error": "Twenty-nine levels of Ti to Cu, nearly all in tetrahedral semiconductors, were 0.2 eV from measured ones on average, but both in gaps of over 3.5 eV were 0.8 too high; formation energies were 0.5 eV off for Schottky and Frenkel pairs, nearly all in halides, and a like calculation of neutral oxygen vacancies was 0.8 eV off; those tests had no larger supercell."}, "notes": ["Charges from +4 to 0 were calculated, in a supercell of 54 atoms whose images lie 9.5 Å apart. There, at one mean-value k-point, away from Γ, VASP relaxed 28 defect structures with PBEsol, and then, with r²SCAN+rVV10, the best at each charge that the defect held. A relaxation stops, often at its first step in the second functional, once it is predicted to gain under 4 meV more in the first or 8 meV in the second, and that gain is counted. One that runs out of steps may have up to 50 meV left. The size correction (after Kumagai and Oba) uses a static permittivity of 5.4 to 13.3 by axis.", "The remaining notes are on the crystal's structure and ground state.", "The gap in r²SCAN+rVV10 is typically 20 to 30% too narrow, by our tests."], "caution": "Some of these results are doubtful; see the notes after them.", "structure": {"cell": {"a": 3.17, "c": 12.492}, "sites": [["W", "2c", "1/3", "2/3", 0.25], ["S", "4f", "1/3", "2/3", 0.6249]], "relaxed_in": "r²SCAN+rVV10", "starting_structure": "a measured one from the Crystallography Open Database"}, "values": {"host_band_gap_eV": 1.58, "stable_charges": [1, 0], "further_charges_may_be_stable": true, "transition_levels": [{"charges": "+1/0", "above_valence_band_eV": 0.1, "below_conduction_band_eV": 1.47}], "formation_energy_with_fermi_level_at_valence_band_top_eV": {"+2": 1.03, "+1": 0.51, "0": 0.61}, "formation_energy_with_fermi_level_in_mid_gap_eV": 0.61, "growth_for_these_energies": {"favours_the_defect": "most", "chemical_potentials_from_elements_at_0_K_eV": {"Ni": 0.0}, "in_equilibrium_with": ["elemental Ni"]}, "unpaired_electrons": {"+1": 1, "0": 0}}, "ground_state": {"method": "r²SCAN+rVV10", "program": "our DFT code", "energy_above_hull_meV_per_atom": 0, "magnetic_order": "none"}, "notes_on_the_results": {"notes": ["Aligned by the mean electrostatic potential, HSE06's valence-band top lies 0.23 eV below r²SCAN+rVV10's, and its conduction-band bottom 0.20 eV above r²SCAN+rVV10's, whose gap is 1.15 eV with the supercell's settings. These values leave out spin–orbit coupling, which narrows the ground state's gap by 0.05 eV. Unless it is said below, a deep level stays put while those edges move, so its depth changes by that edge's shift.", "With r²SCAN+rVV10, VASP also relaxed the states that are stable or nearly so in a larger supercell, of 114 atoms whose images lie 13.8 Å apart, and corrected them likewise. That changed their energies by +0.06 eV at +1 and −0.01 eV at 0. The results include those changes, while the structures and any other state's energy are the first cell's. Counting from the valence-band top, the first cell alone gave (+1/0) at 0.18 eV.", "At a charge of +1, with one unpaired electron and 35% of the atoms' spin on one Ni, it has 4 S at 2.11 to 2.15 Å. At a charge of 0, it has 4 S at 2.11 to 2.16 Å.", "Where Ni has a partly filled d or f shell, its levels are less sure, since r²SCAN misplaces such a shell. No run was made at a negative charge, since the search stops where PBEsol shows no level of the defect's own for more electrons, so such a state isn't ruled out.", "At a charge of +2, where it isn't stable, the last carriers may be the band's own, which only so small a cell holds near the defect. The level (+1/0) lies inside r²SCAN's own valence band, and would leave the gap if it moved with that edge to HSE06's. The level (+1/0) lies so near the valence-band top that the charge +1 may not be stable. Only its likeliest places were calculated, so a lower one may have been missed. Only the nearest neighbours are listed, so longer bonds may be left out.", "The functionals r²SCAN+rVV10, HSE06 and DD-RSH-CAM agree that this defect can turn positive (a donor level), and that it is stable at a charge of +1 and 0. A level counts here however deep it is, and needn't dope the crystal. Further charges may be stable in each. The one level that can be compared is (+1/0): r²SCAN+rVV10 and HSE06 put it 6% and 28% of the way up their gaps, and differ by 22% of the gap. Levels that aren't settled in DD-RSH-CAM are left out of this comparison, and the functionals may differ more on those. These results aren't independent: each hybrid starts from r²SCAN+rVV10's structures and spins and tries no other charge, and r²SCAN+rVV10 takes HSE06's band edges.", "Across a series of dopants between the atoms in this crystal, r²SCAN+rVV10, HSE06 and DD-RSH-CAM only partly agree on the trend of the levels that all three give as values. Among 6 dopants, 10 pairs of those levels have the same charges and lie at least 5% of the gap apart in some functional, and all three put 7 of these pairs in the same order. That leaves out any level that one of them doesn't settle, on which they may agree less. On whether a dopant can turn positive, negative, both or neither anywhere in the gap, they agree for 10 of the 11 whose stable charges all three give."]}, "run_times": {"this_property": ["Our DFT code, r²SCAN single point, 2 runs (6 atoms): 5 s (98 k-points) and 5 s (432 k-points) on 4 vCPUs (AMD EPYC).", "Our DFT code, r²SCAN single point with band energies, 4 runs (6 atoms): from 4 s (98 k-points, bands at 7 k-points) to 5 s (98 k-points, bands at 21 k-points) on 4 vCPUs (AMD EPYC), summing to 18 s.", "Our DFT code, HSE06 single point with band energies (6 atoms, 243 k-points, bands at 4 k-points): 33 s on 16 vCPUs (AMD EPYC).", "Our DFT code, r²SCAN DFPT Γ-point phonons, permittivity and Born charges with their ground state (6 atoms, 243 k-points, further k-points of its own for the field's response): 18 s on 16 vCPUs (AMD EPYC).", "pydefect, finite-size charge corrections, 29 runs: 1 to 4 s each on 4 vCPUs (AMD EPYC), summing to 66 s.", "Its runs, timed or not, include those on the perfect crystal, and any on an element, but not those behind its hull of competing phases."]}}